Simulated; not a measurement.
{"formula": "ZnAl2S4", "space_group": "I-42m", "property": "piezoelectric response", "method": {"name": "r²SCAN, from the Berry phases and stresses of strained cells, the Born charges and the vibrations at Γ, at 0 K", "program": "dft", "known_error": "In our tests of r²SCAN on three crystals like wurtzite, d₃₃ was 2 to 20% from the measured one, and a soft crystal's coefficients, or those whose electrons' and atoms' parts largely cancel, can be much further off."}, "notes": ["The coefficients are the independent ones of one domain, in Voigt's notation, with x along a and y in the plane of a and b. e is for a held strain, and d for a free crystal. Both change sign in the inverted crystal.", "The remaining notes are on the crystal's structure and ground state.", "The gap in r²SCAN is typically 20 to 30% too narrow, by our tests."], "caution": "Some of these results are doubtful; see the notes after them.", "structure": {"cell": {"a": 5.182, "c": 10.794}, "sites": [["Zn", "2a", 0, 0, 0], ["Al", "4d", 0, 0.5, 0.25], ["S", "8i", 0.2416, 0.2416, 0.374]], "relaxed_in": "r²SCAN", "starting_structure": "a calculated one from the Alexandria database"}, "values": {"largest_longitudinal_e_C_per_m2": 0.17, "largest_longitudinal_d_pC_per_N": 1.9, "largest_shear_d_pC_per_N": 3.3, "size_of_hydrostatic_d_pC_per_N": 0.0, "largest_longitudinal_g_mV_m_per_N": 28.3, "largest_thickness_coupling_k2_percent": 0.4, "largest_shear_thickness_coupling_k2_percent": 0.8, "largest_clamped_film_e31f_C_per_m2": 0.18, "largest_harvesting_figure_GPa": 0.48, "e_C_per_m2": {"e14": -0.13, "e36": -0.18}, "d_pC_per_N": {"d14": -3.3, "d36": -3.1}, "elastic_constants_GPa": {"C11": 80.8, "C12": 51.5, "C13": 35.3, "C33": 76.5, "C44": 39.0, "C66": 57.3}}, "ground_state": {"method": "r²SCAN", "program": "dft", "energy_above_hull_meV_per_atom": 15, "magnetic_order": "none"}, "notes_on_the_results": {"notes": ["The longitudinal e is largest in size along (x, y, z) = (0.58, 0.58, 0.58), at −0.17 C/m². Of that, +0.60 comes from the electrons with the atoms held, and −0.77 from the atoms' shifts.", "A plate's most nearly longitudinal thickness vibration has a coupling k² of up to 0.4%, with the plate's normal along (x, y, z) = (0.55, 0.55, 0.63). Along it, the static permittivity with the cell held is 7.5, and the stiffness against stretching is 111 GPa. A shear thickness vibration's k² is up to 0.8%, with the normal along (x, y, z) = (0.67, 0.00, 0.74). Its motion is along (x, y, z) = (0.00, 1.00, 0.00), with an e of 0.15 C/m² in size and a stiffness at zero field of 47.3 GPa. The static permittivity along that normal is 7.5.", "In a film that its substrate holds in the plane, the transverse coefficient e₃₁,f, which is the charge on its faces for a stretch in the plane, is up to 0.18 C/m² in size, with the film's normal along c. With that normal, e₃₁,f is −0.18 C/m² for a stretch along (x, y, z) = (0.71, 0.71, 0.00), against +0.18 for one across that. Of the −0.18, +0.49 comes from the electrons with the atoms held, and −0.67 from the atoms' shifts, to which the vibration at 479 cm⁻¹ (73% Al and 27% S, by kinetic energy) gives −0.38. The harvesting figure e₃₁,f²/ε is up to 0.48 GPa, with the normal along c, where the film's relative permittivity is 7.5.", "In size, the largest longitudinal d is 1.9 pC/N, along (x, y, z) = (0.58, 0.58, 0.58). The largest voltage coefficient g of a plate with electrodes on its faces, which is d over the free crystal's permittivity, both along its normal, is 28.3 mV m/N, along (x, y, z) = (0.58, 0.58, 0.58). The largest shear coefficient of any cut is 3.3 pC/N in size, with the field along a, and the shear in the plane normal to the field. The crystal isn't polar, so an equal pressure on all sides gives no polarisation.", "The electrons' and the atoms' parts largely cancel, so e and the figures that follow from it are rough.", "The remaining notes are on the crystal's structure and ground state.", "The crystal lies 15 meV per atom above another structure of this formula, a measured one (COD 2310489) in space group Fd-3m."]}, "run_times": {"this_property": ["r²SCAN DFPT Γ-point phonons, permittivity and Born charges with their ground state (7 atoms, 75 k-points, further k-points of its own for the field's response): 59 s on 4 vCPUs (Intel Xeon).", "r²SCAN single point with Berry-phase polarisation, 5 runs (7 atoms, 5×5×5 k-mesh): 9 to 13 s each on 4 vCPUs (Intel Xeon), summing to 56 s.", "Together these used 7.7 vCPU-minutes."]}}